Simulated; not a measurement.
{"defect": "a dangling bond on As, backed by two Ga and one As", "passivant": "F", "place": "1.2 Å into the GaAs from interface 2, the lower As-terminated (001) face of GaAs under Al₂O₃", "stack": "Al₂O₃ on As-terminated GaAs(001)", "series": ["one dangling bond's passivants (at H108, a dangling bond on As, backed by two Ga and one As) in a stack of Al₂O₃ on As-terminated GaAs(001), by the passivant", "F on the dangling bonds in a stack of Al₂O₃ on As-terminated GaAs(001)"], "model": "The clean cell has 242 atoms and is 11.3 × 11.3 Å in the plane. It repeats 19 Å of GaAs and 12 Å of amorphous Al₂O₃, with no vacuum. The cell is a periodic stack of 19 Å of GaAs(001), at its own r²SCAN lattice in the plane, and 12 Å of amorphous Al₂O₃, of about 3.1 g/cm³. The channel's two faces have 12 As–Al and 4 As–H bonds, and 4 As–As between their own atoms. The film has just enough oxygen to close every shell. The learned potentials NEP89 and PET-MAD melted the film and cooled it over about 110 ps, with restraints that kept the faces' chosen bonds, the layers and a small dipole, and kept it from crystallising. It was chosen from several such quenches for a clean gap and a weak field in the channel, in r²SCAN. r²SCAN made and undid 24 defects in it, to let it settle, and relaxed its atoms and its period. A real interface has many local structures, and this is only one model. Its faces' As was allowed to bond to the film's metal but not to O, which sets a large dipole. Eight As atoms there are threefold. In HSE06 the film's bands, and probably its defects' levels with them, lie 1.0 eV lower against the channel than on a cation-terminated (001) face, and the barrier for electrons is 0.4 eV in place of 1.4. Measured barriers are nearer the latter.", "method": "Plane-wave PAW DFT in our DFT code, with waves that fade out about a cutoff of 510 eV and end at 561, the one k-point (¼, ¼, ¼) and 0.01 eV of Gaussian smearing. The meta-GGA r²SCAN and the screened hybrid HSE06 each relaxed all the atoms, at a fixed lattice. The learned potential PET-MAD, which knows no charge, relaxed 12 starts of the bare defect and 42 with the passivant, and proposed their forms. Rough neutral single points, and then the relaxed states' orbitals, suggested which charges could be stable with the Fermi level between about -1.6 and 1.8 eV on HSE06's scale below. No charge past ±4 was tried, nor past ±2 in a cell that differs from the clean one only by an O atom or an added H. r²SCAN relaxed the likeliest forms, and any that were built by rule, with the charge +1, 0 or −1 when bare and +2, +1, 0, −1 or −2 with the passivant. In each charge that the passivated one held, it also relaxed any new form among the lowest two that another learned potential found from those forms and 32 or more distortions. For the passivated defect that search had two rounds, whose starts and forms are counted together, repeats included. The second had more and other distortions, and handed up to twice as many forms to r²SCAN. HSE06 relaxed the lowest of them, and further starts. Each charge's lowest state was then solved again with a free spin and a search for lower electronic states. A charge counts only if it stays at the defect, and its periodic images are removed by this study's own solution of Komsa and Pasquarello's model for layered dielectrics. The single points are only of the charges that HSE06 holds. So small a cell can't show a shallow level. A layer's band edges are calculated apart, in the same functional on a k-mesh, and lined up by the potential at its inner atoms. They are the bulk material's, and lack a thin layer's confinement, though a monolayer's are those of the lone sheet. A crystal's have r²SCAN's shift from spin–orbit coupling, which nothing else has, and a glass's lie in the tails of its bands. No energy has vibrations or temperature.", "known_errors": "Against 10 measured activation energies of H₂'s reaction with dangling bonds and of the H's loss, with zero-point terms, HSE06 was 0.35 eV off on average (16% of their size). That missed our marks, but beat predicting no change between like cases. The others' mean misses were: HISS 0.36 eV (17%), r²SCAN 0.39 eV (18%). At the Si and Ge of a channel, its barriers counted from H₂ in the gas were on average 0.33 eV too low (21%), and its energies to free an H atom 0.48 eV too high (18%). Some of the measured barriers count from H₂ dissolved in the oxide, which could move that first error by 0.1 eV (6%) either way. Those are all in Si, SiGe, SiC or SiO₂, and no other material's, passivant's or step's energy was checked. r²SCAN's anharmonic X–H stretches were on average 2.6% from 12 measured ones, some of them on free surfaces. That failed our check, as it did no better between like cases than predicting no change. Against 10 measured levels of dangling bonds at Si and SiC under SiO₂, HSE06 was 0.58 eV off on average (28% of the gap). That failed our check, as it did no better between like cases than predicting no change. On Si its +1/0 levels were on average 0.31 eV too low (28%), and its 0/−1 levels 0.13 eV too high (12%). On SiC those of a C adatom over a second-layer C, which may not be the measured centre, were 2.01 eV too high (62%). Against 46 measured levels of main-group defects in bulk crystals, placed in the middle of such stacks' channels, HSE06 gave a value for 43, and was 0.13 eV off on average (7% of the gap). That missed our marks, but beat predicting no change between like cases. Against 24 measured levels of transition metals placed likewise, HSE06 was 0.18 eV off on average (13% of the gap). That passed our check. Against 9 measured levels in insulators, which are less surely assigned, HSE06 gave a value for 7, and was 0.54 eV off on average (8% of the insulator's calculated gap), mostly too low. That missed our marks, but beat predicting no change between like cases. Against 36 measured valence offsets at insulators, HSE06 was 0.73 eV off on average (36% of their size), mostly too low. That missed our marks, but beat predicting no change between like cases. HSE06's isotropic hyperfine couplings were a median of 22% from 9 measured ones. That missed our marks, but beat predicting no change between like cases. This stack's HSE06 barrier for holes from GaAs into amorphous Al₂O₃, as a mean over its interfaces, is 1.01 eV (36%) over the median of 3 laboratories' measurements, which span 0.7 eV. This stack's HSE06 barrier for electrons from the valence edge of GaAs into amorphous Al₂O₃, as a mean over its interfaces, is 1.87 eV (54%) under the median of 2 laboratories' measurements. A 4×4 k-mesh moved r²SCAN's formation energies of seven defects by up to 0.03 eV (about 1%) in a stack on Si that is 12 Å wide, and a Si vacancy's by 0.18 eV (about 5%) in one of 11 Å. The search for forms had one round unless the method says two, and it can miss a lower one, above all in a glass. After one round, a harder search put some charge over 0.1 eV lower in r²SCAN in 18 of 70 random defects, by 0.55 eV on average (19% of those formation energies) and up to 1.3. After two, a third round did so in 8 of 50 others, by 0.47 eV on average (23% of those formation energies) and up to 1.0. A state with fewer than two unpaired electrons had our DFT code's light search for lower electronic states, and its standard one lowered none of 180 such states. In 139 defects, VASP's r²SCAN levels on the same structures differed by 0.02 eV on average (0.8% of the first layer's HSE06 gap). In 73 cases drawn at random, a wider search from another seed found a passivated form over 0.1 eV lower in r²SCAN for 21, by up to 3.44 eV (74% of its binding energy). In 69 cases, VASP's r²SCAN binding energy on the same structures differed by 0.03 eV on average (0.5%).", "notes": ["The stack was built round an H atom at this site, so a larger passivant may have less room than one that was there as the insulator grew.", "In each charge the search preferred forms in which the passivant stays as a cap on that atom. One with other bonds can be lower.", "In HSE06's charge 0 the passivant has left the defect's own atoms, and bonds to Al179 and Al211.", "In HSE06's charge −1 the passivant has left the defect's own atoms, and bonds to Al179 and Al211.", "In HSE06's charge −2 the passivant has left the defect's own atoms, and bonds to Al179 and Al211.", "The lone interstitial: In HSE06's charge +1 it brings the new bonds As53–F243 and Ga62–F243. In HSE06's charge −1 it brings the new bond Ga61–F243.", "Where a charge has rebonded, that goes into its binding and reaction energies too.", "Bare: None of the other charges that were tried gave HSE06 a deep level in that range. This cell can't show a shallow level.", "With the passivant: In HSE06's charge 0, −1 and −2 every held start rebonded, so that the defect left the site at which it was made, or spread into the glass.", "With the passivant: In charge −2 it lies 0.1 Å into the GaAs from interface 2, the lower As-terminated (001) face of GaAs under Al₂O₃.", "With the passivant: At a level outside the gap of GaAs, one of the two charges would in time give its carrier to those bands. It stays at the defect here, since this thin cell's gap is wider or its own atoms hold it."], "conventions": "Edges, levels and orbitals count from each functional's own valence edge of GaAs, where that layer comes nearest to the bare defect, though a lone interstitial inside that layer counts from the edge at its own place. A built-in field makes that edge vary with depth, which moves any energy that changes the charge. A binding energy is what it takes to remove the passivant, and a reaction energy is negative where passivation gives energy off. An energy at an edge or at mid-gap has the Fermi level there in GaAs, and each defect in its lowest held charge. Atoms keep their numbers in the clean stack, added ones follow those, and z runs across the layers. Each near atom is at its periodic image nearest the defect, so a bond may cross the cell's edge. An IAO charge is an atom's charge in our DFT code's intrinsic atomic orbitals.", "band_edges_eV": {"HSE06": {"GaAs": {"valence": 0.0, "conduction": 1.25}, "amorphous Al₂O₃": {"valence": -3.65, "conduction": 1.79}}, "HISS": {"GaAs": {"valence": 0.0, "conduction": 1.62}, "amorphous Al₂O₃": {"valence": -4.22, "conduction": 2.28}}, "TASK": {"GaAs": {"valence": 0.0, "conduction": 1.56}, "amorphous Al₂O₃": {"valence": -3.36, "conduction": 2.75}}, "r²SCAN": {"GaAs": {"valence": 0.0, "conduction": 0.85}, "amorphous Al₂O₃": {"valence": -3.06, "conduction": 1.32}}, "G₀W₀ from HSE06, in the bulk crystal, on HSE06's scale, with no like correction to the defect's levels": {"known_error": "G₀W₀'s edges aren't shown to be better than the hybrids'. It has no vertex terms or vibrations, its gap of Si is 1.41 eV, or 26% over the 1.12 measured at room temperature, and a start from r²SCAN made seven crystals' gaps 6 to 15% narrower.", "GaAs": {"valence": -0.58, "conduction": 0.91}}}, "binding_energy_eV": {"against a free F atom": {"with both in charge −1": {"HSE06": 3.43, "HISS": 3.55, "r²SCAN": 3.76}, "at the valence edge": {"HSE06": 4.08, "HISS": 4.33, "r²SCAN": 4.14}, "at mid-gap": {"HSE06": 4.22, "HISS": 4.33, "r²SCAN": 4.54}, "at the conduction edge": {"HSE06": 4.84, "HISS": 5.14, "r²SCAN": 4.97}}, "against interstitial F, as found at one place 8.9 Å into the GaAs": {"at the valence edge, where HSE06 gives that the charge +1": {"HSE06": 1.61, "r²SCAN": 1.44}, "at mid-gap, where HSE06 gives that the charge −1": {"HSE06": 1.46, "r²SCAN": 1.42}, "at the conduction edge, where HSE06 gives that the charge −1": {"HSE06": 1.46, "r²SCAN": 1.42}}}, "reaction_energy_at_mid-gap_eV": {"exchanging atoms with F₂ molecules": {"HSE06": -3.44, "HISS": -3.68, "r²SCAN": -3.69}}, "effect on the gap of GaAs": {"bare, it has the charge −1 across the gap, as a fixed charge or an ionised acceptor; with the passivant, it has a deep level in the gap, with a charge that has rebonded": ["HSE06", "HISS", "TASK", "r²SCAN"]}, "lowest_held_charges_as_the_Fermi_level_rises_through_that_gap": {"bare": {"HSE06": ["−1"], "HISS": ["−1"], "TASK": ["−1"], "r²SCAN": ["−1"]}, "passivated": {"HSE06": ["0", "−2"], "HISS": ["0", "−2"], "TASK": ["0", "−2"], "r²SCAN": ["0", "−2"]}}, "charge_transition_levels_eV": {"bare": "No deep level was found.", "passivated": {"0/−1, which are never the lowest together in HSE06": {"HSE06": 0.66, "HISS": 0.78, "TASK": 0.65, "r²SCAN": 0.38}, "0/−2": {"HSE06": 0.25, "HISS": 0.41, "TASK": 0.15, "r²SCAN": 0.01}, "−1/−2, which are never the lowest together in HSE06": {"HISS": 0.03}}}, "agreement_of_the_functionals": {"spread_of_the_binding_energy_at_mid-gap": "0.32 eV, or 8% of HSE06's binding energy", "all_give_the_reaction_with_the_elements_one_sign": true}, "bare_at_mid-gap_in_HSE06": [{"charge": "−1", "net_spin_moment_mu_B": 0, "atoms": [{"atom": "As5", "bonds_angstrom": {"Ga14": 2.481, "As4": 2.483, "Ga13": 2.541}, "bond_angles_degrees": [98.6, 102.3, 107.4], "iao_charge": -0.1, "iao_charge_in_the_clean_stack": 0.18}], "largest_move_of_a_host_atom_angstrom": {"within 5 Å": 0.51, "beyond": 0.1}, "included_correction_for_periodic_images_eV": 0.05}], "passivated_in_HSE06": [{"charge": "0", "net_spin_moment_mu_B": 0, "atoms": [{"atom": "F243", "bonds_angstrom": {"Al211": 1.87, "Al179": 2.0}, "bond_angles_degrees": [86.0], "iao_charge": -0.54}, {"atom": "As5", "bonds_angstrom": {"Ga13": 2.431, "As4": 2.445, "As18": 2.519, "Ga14": 2.736}, "bond_angles_degrees": [79.3, 84.7, 105.0, 119.9, 126.0, 127.9], "iao_charge": 0.16, "iao_charge_in_the_clean_stack": 0.18}, {"atom": "Ga13", "bonds_angstrom": {"As2": 2.363, "As5": 2.431, "As21": 2.455}, "bond_angles_degrees": [100.9, 117.9, 139.2], "iao_charge": 0.19, "iao_charge_in_the_clean_stack": 0.09}, {"atom": "As18", "bonds_angstrom": {"Ga29": 2.484, "Ga10": 2.508, "As5": 2.519, "Ga26": 2.55}, "bond_angles_degrees": [88.5, 91.7, 108.0, 110.1, 113.7, 143.1], "iao_charge": -0.05, "iao_charge_in_the_clean_stack": -0.09}], "new_bonds_angstrom": {"As5–As18": 2.52, "Al179–F243": 2.0, "O198–Al224": 2.07, "Al211–F243": 1.87}, "broken_bonds_angstrom": {"Ga13–As18": 3.16}, "largest_move_of_a_host_atom_angstrom": {"within 5 Å": 0.81, "beyond": 0.16}, "included_correction_for_periodic_images_eV": -0.02}, {"charge": "−1", "net_spin_moment_mu_B": 1, "atoms": [{"atom": "F243", "bonds_angstrom": {"Al211": 1.787, "Al179": 1.864}, "bond_angles_degrees": [91.9], "iao_charge": -0.51}, {"atom": "As5", "bonds_angstrom": {"As4": 2.409, "Ga13": 2.475, "Ga14": 2.5}, "bond_angles_degrees": [110.7, 113.0, 131.6], "iao_charge": 0.12, "iao_charge_in_the_clean_stack": 0.18}, {"atom": "O150", "bonds_angstrom": {"Al173": 1.777, "Al169": 1.803, "Al117": 2.01}, "bond_angles_degrees": [89.5, 124.0, 137.8], "iao_charge": -0.9, "iao_charge_in_the_clean_stack": -0.91}, {"atom": "Al211", "bonds_angstrom": {"O240": 1.78, "F243": 1.787, "O198": 1.807, "As8": 2.45}, "bond_angles_degrees": [81.0, 88.6, 90.6, 117.4, 119.5, 141.7], "iao_charge": 1.07, "iao_charge_in_the_clean_stack": 1.03}, {"atom": "Al179", "bonds_angstrom": {"O200": 1.722, "F243": 1.864, "O235": 1.881, "O130": 1.896, "O240": 2.031}, "iao_charge": 1.34, "iao_charge_in_the_clean_stack": 1.29}, {"atom": "O198", "bonds_angstrom": {"Al169": 1.754, "Al211": 1.807}, "bond_angles_degrees": [109.2], "iao_charge": -0.89, "iao_charge_in_the_clean_stack": -0.89}], "new_bonds_angstrom": {"Al117–O150": 2.01, "Al179–F243": 1.86, "Al211–F243": 1.79}, "broken_bonds_angstrom": {"O150–Al211": 3.01, "Al179–O198": 2.36}, "largest_move_of_a_host_atom_angstrom": {"within 5 Å": 0.69, "beyond": 0.37}, "hirshfeld_spins": {"As5": 0.57}, "hyperfine_couplings_MHz": [{"atom": "F243", "isotope": "F-19", "isotropic": 500.0, "principal_values": [438.6, 438.9, 622.5]}, {"atom": "As5", "isotope": "As-75", "isotropic": 125.4, "principal_values": [-102.5, -97.9, 576.5]}, {"atom": "As18", "isotope": "As-75", "isotropic": 141.3, "principal_values": [122.1, 126.8, 174.9]}, {"atom": "Ga26", "isotope": "Ga-69", "isotropic": 85.5, "principal_values": [75.9, 76.5, 104.2]}], "localised_orbitals": [{"eV": -0.13, "spin": "up", "filling": 1.0, "share_on_the_near_atoms": 0.59, "largest_shares": {"As6": 0.25, "As5": 0.18, "As18": 0.05}}, {"eV": 1.21, "spin": "down", "filling": 0.0, "share_on_the_near_atoms": 0.69, "largest_shares": {"As5": 0.37}}], "included_correction_for_periodic_images_eV": 0.01}, {"charge": "−2", "net_spin_moment_mu_B": 0, "atoms": [{"atom": "F243", "bonds_angstrom": {"Al179": 1.778, "Al211": 1.858}, "bond_angles_degrees": [97.3], "iao_charge": -0.49}, {"atom": "As5", "bonds_angstrom": {"As4": 2.454, "Ga14": 2.468, "Ga13": 2.565, "Al211": 2.758}, "bond_angles_degrees": [78.5, 101.7, 101.9, 107.5, 111.8, 149.7], "iao_charge": -0.11, "iao_charge_in_the_clean_stack": 0.18}, {"atom": "O148", "bonds_angstrom": {"Al154": 1.777, "Al209": 1.831, "Al163": 1.888}, "bond_angles_degrees": [98.3, 116.7, 119.8], "iao_charge": -0.89, "iao_charge_in_the_clean_stack": -0.86}, {"atom": "Al214", "bonds_angstrom": {"O196": 1.729, "O158": 1.777, "O177": 1.808, "O225": 1.861}, "bond_angles_degrees": [92.3, 93.1, 93.2, 110.9, 123.0, 136.2], "iao_charge": 1.33, "iao_charge_in_the_clean_stack": 1.32}, {"atom": "O150", "bonds_angstrom": {"Al173": 1.755, "Al117": 1.811, "Al169": 1.841}, "bond_angles_degrees": [98.4, 119.0, 136.2], "iao_charge": -0.91, "iao_charge_in_the_clean_stack": -0.91}, {"atom": "Al211", "bonds_angstrom": {"O198": 1.845, "F243": 1.858, "O240": 1.879, "As8": 2.556, "As5": 2.758}, "iao_charge": 0.94, "iao_charge_in_the_clean_stack": 1.03}, {"atom": "Al179", "bonds_angstrom": {"O200": 1.706, "F243": 1.778, "O235": 1.785, "O130": 1.816}, "bond_angles_degrees": [87.0, 94.6, 108.8, 109.1, 110.9, 137.1], "iao_charge": 1.32, "iao_charge_in_the_clean_stack": 1.29}, {"atom": "O240", "bonds_angstrom": {"Al118": 1.759, "Al211": 1.879, "Al169": 1.982}, "bond_angles_degrees": [89.5, 117.2, 153.0], "iao_charge": -0.9, "iao_charge_in_the_clean_stack": -0.89}], "new_bonds_angstrom": {"As5–Al211": 2.76, "Al117–O150": 1.81, "Al169–O240": 1.98, "Al179–F243": 1.78, "O198–Al224": 2.06, "Al211–F243": 1.86}, "broken_bonds_angstrom": {"O148–Al214": 2.6, "O150–Al211": 3.31, "Al179–O240": 3.03}, "largest_move_of_a_host_atom_angstrom": {"within 5 Å": 1.39, "beyond": 0.39}, "included_correction_for_periodic_images_eV": 0.2, "near_atoms_angstrom": {"As5": [-0.05, -0.01, 0.24], "As4": [-1.86, -1.66, 0.31], "Al211": [1.68, -1.13, -1.59], "Ga14": [1.76, -0.82, 1.71], "Ga13": [-1.2, 2.07, 1.22], "F243": [1.52, 0.61, -2.22], "O198": [0.24, -1.83, -2.51], "Al179": [0.0, 0.4, -3.1], "O235": [-1.66, -0.15, -2.73], "Al224": [-1.78, -1.84, -2.1], "O130": [-0.59, 2.09, -2.79], "As23": [0.38, -2.3, 3.05], "As18": [-2.57, 0.69, 2.81], "As8": [3.5, -1.71, 0.1], "Al209": [-2.39, 1.49, -2.98], "Ga10": [-3.95, -0.8, 1.43], "O240": [2.49, -1.3, -3.27], "As21": [0.35, 3.48, 2.56], "Ga29": [-1.13, -0.77, 4.21], "O200": [0.28, 0.22, -4.77], "Al169": [1.29, -2.82, -3.68], "O158": [-4.12, 0.85, -2.71], "Al118": [3.72, -0.11, -3.7], "O148": [-2.9, 3.19, -3.42], "O225": [4.33, 1.49, -3.16], "Al154": [-2.73, 4.43, -2.15], "O150": [2.86, -3.7, -3.31], "Al163": [-1.92, 3.37, -5.03], "Al173": [4.39, -2.88, -3.59], "Al214": [-5.26, 2.12, -3.21], "Al117": [2.25, -5.4, -3.43], "O196": [5.61, 3.68, -2.64], "O177": [-5.06, 1.73, -4.97]}}], "higher_forms_with_the_passivant": {"charge 0": {"HSE06": [{"eV_higher": 0.04, "net_spin_moment_mu_B": 0, "new_bonds_angstrom": {"As5–As18": 2.5, "Al117–O150": 2.02, "Al179–F243": 2.02, "Al211–F243": 1.76}, "broken_bonds_angstrom": {"Ga13–As18": 3.21, "O150–Al211": 3.03}}], "r²SCAN": [{"eV_higher": 0.03, "net_spin_moment_mu_B": 0, "new_bonds_angstrom": {"As5–As18": 2.51, "Al117–O150": 2.02, "Al179–F243": 2.0, "Al211–F243": 1.77}, "broken_bonds_angstrom": {"Ga13–As18": 3.22, "O150–Al211": 3.02}}]}, "charge −1": {"HSE06": [{"eV_higher": 0.04, "net_spin_moment_mu_B": 1, "new_bonds_angstrom": {"Al179–F243": 1.87, "O198–Al224": 2.12, "Al211–F243": 1.89}}], "r²SCAN": [{"eV_higher": 0.06, "net_spin_moment_mu_B": 1, "new_bonds_angstrom": {"Al179–F243": 1.87, "O198–Al224": 2.1, "Al211–F243": 1.89}}]}, "charge −2": {"r²SCAN": [{"eV_higher": 0.96, "net_spin_moment_mu_B": 0, "new_bonds_angstrom": {"As5–Ga29": 2.79, "Al117–O150": 1.99, "Al179–F243": 1.85, "Al211–F243": 1.78}, "broken_bonds_angstrom": {"O150–Al211": 3.16, "Al179–O198": 2.38}}, {"eV_higher": 1.22, "net_spin_moment_mu_B": 0, "new_bonds_angstrom": {"As5–Ga29": 2.69, "Al179–F243": 1.86, "Al211–F243": 1.88}}]}}, "charges_tried_and_not_held_with_the_passivant": {"r²SCAN": {"+2": "a hole lay in the stack's own filled states, wholly or in part", "+1": "the charge or a change of bonds went elsewhere in the stack"}}, "run_times": ["r²SCAN relaxation in our DFT code, 36 runs (241 to 243 atoms): 124 to 1,933 s each on 16 vCPUs (AMD EPYC, AMD EPYC 9R45, Intel Xeon, Intel Xeon 6975P-C).", "search of the defect's forms with the learned potential PET-MAD, 5 runs (241 to 243 atoms): 129 to 248 s each on 16 vCPUs (AMD EPYC, Intel Xeon).", "r²SCAN single point with a search for lower states in our DFT code, 7 runs (241 to 243 atoms): 100 to 229 s each on 32 vCPUs (AMD EPYC, AMD EPYC 9755).", "r²SCAN rough single points on the proposed forms in our DFT code, 10 runs (241 to 243 atoms): 134 to 278 s each on 16 vCPUs (AMD EPYC, AMD EPYC 9755, Intel Xeon, Intel Xeon 6975P-C, Intel Xeon Platinum 8375C).", "r²SCAN relaxation in our DFT code (241 atoms): 24 s on one H100.", "HSE06 relaxation in our DFT code (242 atoms): 32 s on one H200.", "HSE06 single point with a search for lower states in our DFT code (242 atoms): 48 s on one H200.", "HSE06 relaxation in our DFT code, 7 runs (241 to 243 atoms): 302 to 2,180 s each on 32 vCPUs (AMD EPYC, AMD EPYC 9755, Intel Xeon).", "HSE06 relaxation in our DFT code, 5 runs (241 to 242 atoms): 21 to 37 s each on one H100.", "HSE06 single point with a search for lower states in our DFT code, 6 runs (241 to 243 atoms): 1,023 to 1,811 s each on 32 vCPUs (AMD EPYC, Intel Xeon).", "HISS single point with a search for lower states in our DFT code (241 atoms): 62 s on one H100.", "HISS single point with a search for lower states in our DFT code (242 atoms): 74 s on one H200.", "TASK single point with a search for lower states in our DFT code (241 atoms): 14 s on one H100.", "TASK single point with a search for lower states in our DFT code, 4 runs (242 atoms): 99 to 191 s each on 32 vCPUs (AMD EPYC).", "relaxations with a learned potential, and not DFT, 10 runs (242 to 243 atoms): 5 to 18 s each on one shared H100.", "HISS single point with a search for lower states in our DFT code, 3 runs (242 atoms): 1,023 to 3,811 s each on 32 vCPUs (AMD EPYC, Intel Xeon)."]}